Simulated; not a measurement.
{"material": "amorphous SiO₂/largely crystalline HfO₂ with an oxide layer of 75% Al and 25% Ga", "family": "dipole layers between amorphous silica and largely crystalline hafnia", "design": {"dopant": "Ga", "codopant": "Al", "share": 75}, "added_cations_1e14_per_cm2": {"Al": 5.44, "Ga": 1.81}, "method": "Learned potentials made this structure. NEP89 quenched the two films, and PET-MAD relaxed them, and then, with every mass set to 25 u, melted the middle of the stack at 5000 K, held it at 3200 K for 4.5 ps, cooled it to 1400 K in 9 ps and then to 100 K, and relaxed it. r²SCAN at 500 eV (PAW, Γ point, dipole correction) then relaxed it for up to 12 steps, towards 0.12 eV/Å. Atoms tagged 0 stayed where the potentials put them, and those tagged 2 moved as one body. The undoped stacks' and crystalline oxides' values were calculated beforehand in the DFT code, with the same PAW files. A threshold shift is the vacuum step of a blank, which is the same stack with a layer of HfO₂, less this stack's.", "check_against_measurements": "This method missed its check: for six elements, differences between mean shifts were 0.32 V off, where 0.25 was allowed and predicting no change gives 0.44. That supports a large change's direction, and not its size. The other quantities are unchecked. Measured with Al alone, in other stacks: +40 mV for each 10¹⁴/cm² (Suarez-Segovia et al., IEEE Electron Device Letters), and +0.12 V for 0.56 nm of its oxide (Zheng et al., IEEE Transactions on Electron Devices, 2022). No measured shift was compared for Ga.", "limits": "There is no silicon channel, gate metal or fixed charge, and the layer was put at the interface by hand. The potentials have no explicit long-range electrostatics. PET-MAD's energies favour large dipoles more than r²SCAN's do, so it probably exaggerates differences between layers. The slab's free faces can set its gap. The melt's height is fixed by an assumed volume for each oxide, which the added thickness mostly repeats.", "note": "This is one small glass. Its step scatters from glass to glass by 0.6 to 1.2 V, depending on the layer, so only the mean of many is a prediction. A state's shares are as the DFT code divides it among the atoms, and another division would give other shares.", "zero_of_the_shifts": "The blank only adds HfO₂ to HfO₂, which should shift nothing, yet its vacuum step lies 0.26 ± 0.05 V from that of the stack with no layer, for an unknown cause. So the zero of these shifts is unsure by about that much, and those from the blank were mostly more negative than the measured ones.", "threshold_shift_of_all_cells_V": {"mean": 0.193, "standard_error": 0.076, "cells": 128, "mean_from_the_stack_with_no_layer": 0.458}, "r2SCAN": {"vacuum_step_hafnia_less_silica_eV": -2.553, "slab_gap_eV": 3.853, "highest_filled_state_shares": {"O": 0.96, "Si": 0.03, "Hf": 0.0, "Al": 0.01, "Ga": 0.0}, "lowest_empty_state_shares": {"O": 0.4, "Si": 0.0, "Hf": 0.6, "Al": 0.0, "Ga": 0.0}, "threshold_shift_V": 0.968, "largest_force_left_eV_per_angstrom": 0.05, "dopants": {"Al": {"effective_coordination_number": 4.12, "oxygen_bond_angstrom": 1.782, "share_of_its_oxygens_on_Si": 0.35, "share_of_its_oxygens_on_Hf": 0.55}, "Ga": {"effective_coordination_number": 3.78, "oxygen_bond_angstrom": 1.866, "share_of_its_oxygens_on_Si": 0.29, "share_of_its_oxygens_on_Hf": 0.43}}, "Si_O_Si_bridges": 42, "oxygens_on_one_Si": 12, "O_O_bonds": 0}, "structure_from_the_learned_potentials": {"cell_angstrom": [10.5, 10.5, 29.0], "elements": "O O Si O O O O Si O O O Si O O O Si O Si Si O O O O O O O Si O Si Si O O O Si O O Si O Si O Si O O O O Si O O Si O Si O O O O Si O O Si O O Si Si O O Si Si O Si Si O O O Hf O Hf O Hf Hf Hf Hf Hf O O O O O Hf O O O O O O O Hf O Hf O Hf O Hf O O Hf O Hf O Hf O O O Hf O O O O Hf O O O O O Hf O Hf Hf O O O Hf O Hf O O O O Hf O Hf O O O O O Al O O O Al O Al Al O O Ga Ga O O O Al O Al O", "tags": "01110110011110011111010011011001010100000110011000001100011110110000110111122212122222121112121122212221112212111122212212121121121111112222212111111111111111111111", "positions_angstrom": [[8.967, 6.445, 8.52], [10.113, 10.14, 13.177], [2.321, 2.729, 12.02], [5.175, 6.634, 10.172], [9.405, 0.626, 8.406], [6.876, 4.95, 11.304], [9.392, 4.987, 10.69], [9.169, 3.607, 6.651], [5.308, 5.463, 5.692], [3.81, 3.494, 15.886], [0.334, 6.799, 16.647], [6.417, 6.882, 14.309], [3.136, 7.766, 12.289], [7.286, 8.563, 8.283], [1.901, 3.538, 7.933], [0.664, 0.38, 12.213], [8.132, 0.163, 10.791], [2.048, 4.365, 9.353], [9.436, 10.413, 9.852], [2.816, 9.37, 9.976], [4.008, 9.13, 7.772], [3.637, 4.713, 9.453], [6.119, 5.39, 8.124], [0.86, 5.498, 9.193], [4.601, 9.992, 11.675], [7.257, 8.272, 17.192], [3.455, 10.267, 8.768], [8.355, 2.7, 11.104], [3.17, 9.219, 11.558], [6.698, 5.622, 6.573], [3.082, 10.198, 5.61], [0.223, 0.426, 10.661], [2.336, 0.606, 7.944], [6.4, 9.253, 16.293], [7.866, 4.524, 6.226], [1.041, 1.909, 12.605], [9.377, 0.523, 6.779], [7.292, 7.122, 6.217], [1.704, 3.716, 6.33], [3.676, 7.601, 5.477], [1.979, 0.696, 6.349], [2.016, 10.01, 12.36], [6.311, 7.1, 12.697], [3.804, 6.419, 7.657], [4.608, 0.813, 9.29], [3.795, 2.461, 14.596], [6.042, 1.672, 11.354], [8.884, 2.026, 6.326], [8.414, 7.812, 9.194], [9.402, 3.874, 8.236], [4.685, 5.792, 8.848], [0.396, 0.261, 6.201], [1.778, 3.698, 10.829], [3.09, 3.299, 13.353], [2.661, 4.949, 5.767], [9.754, 5.168, 9.141], [0.123, 4.007, 5.968], [8.663, 4.239, 13.167], [7.6, 1.407, 11.707], [2.941, 1.184, 15.029], [7.665, 7.402, 10.56], [7.172, 8.71, 6.649], [8.314, 4.228, 11.621], [3.388, 1.77, 11.304], [8.358, 9.813, 6.28], [4.127, 9.036, 6.156], [3.829, 6.07, 6.074], [2.122, 2.226, 5.773], [6.468, 6.523, 11.191], [4.711, 0.948, 10.926], [5.762, 9.239, 5.983], [9.606, 8.825, 9.549], [7.233, 1.737, 19.49], [0.006, 2.899, 17.189], [1.784, 7.649, 18.746], [3.858, 9.468, 21.989], [0.356, 5.587, 23.468], [2.105, 1.632, 23.092], [5.637, 5.713, 19.442], [7.353, 4.224, 21.999], [7.187, 3.145, 17.899], [2.106, 6.884, 23.097], [9.096, 5.635, 21.517], [7.358, 8.032, 23.523], [9.093, 0.384, 21.505], [0.355, 8.03, 23.519], [3.73, 1.686, 19.47], [0.355, 4.221, 21.994], [7.279, 9.678, 19.832], [9.494, 7.484, 18.91], [5.489, 1.987, 17.709], [5.608, 8.354, 21.708], [1.636, 9.044, 14.919], [2.104, 5.634, 21.513], [10.158, 4.359, 15.516], [0.226, 8.418, 17.636], [7.353, 2.779, 23.521], [7.355, 9.47, 21.989], [9.102, 3.108, 21.705], [9.02, 5.586, 19.405], [9.104, 8.354, 21.705], [0.354, 9.469, 21.99], [7.35, 0.337, 23.463], [0.424, 4.911, 19.789], [3.739, 5.597, 15.874], [0.381, 9.93, 19.879], [9.101, 1.634, 23.091], [5.604, 3.108, 21.707], [3.565, 8.541, 18.146], [5.607, 5.636, 21.515], [3.919, 9.711, 19.81], [4.113, 6.982, 19.354], [1.831, 0.812, 19.336], [6.1, 8.402, 14.944], [3.857, 0.334, 23.462], [2.107, 3.105, 21.702], [0.356, 2.778, 23.514], [9.028, 0.733, 19.475], [5.602, 0.385, 21.503], [3.856, 8.029, 23.519], [7.312, 4.356, 19.818], [2.106, 8.355, 21.705], [5.576, 4.587, 17.764], [5.607, 6.883, 23.101], [3.847, 4.4, 19.848], [3.805, 3.188, 18.017], [5.603, 1.63, 23.092], [9.022, 4.25, 17.905], [1.959, 9.996, 17.595], [0.347, 0.337, 23.461], [5.489, 0.565, 19.261], [0.118, 1.966, 19.258], [2.245, 5.814, 19.393], [8.763, 1.758, 17.48], [3.884, 7.41, 16.612], [1.944, 2.343, 17.72], [7.352, 5.588, 23.479], [9.104, 6.885, 23.101], [3.852, 2.777, 23.521], [3.856, 4.221, 21.996], [2.102, 0.382, 21.509], [2.66, 4.967, 17.642], [3.855, 5.587, 23.471], [7.231, 6.872, 19.457], [0.103, 1.154, 16.055], [8.406, 4.493, 14.837], [9.105, 9.844, 18.044], [5.203, 5.875, 14.675], [5.224, 9.77, 17.421], [0.432, 5.942, 15.163], [2.19, 5.955, 14.686], [10.404, 8.879, 14.308], [9.023, 0.222, 16.437], [7.488, 3.155, 15.675], [0.198, 7.197, 13.843], [2.12, 7.592, 13.747], [1.726, 0.204, 15.792], [7.755, 6.148, 14.882], [5.269, 1.965, 14.295], [7.771, 1.283, 13.297], [7.914, 8.384, 18.77], [9.699, 9.189, 15.844], [6.892, 1.701, 14.721], [7.252, 0.182, 15.847]]}, "structure_after_r2SCAN": {"cell_angstrom": [10.5, 10.5, 29.0], "elements": "O O Si O O O O Si O O O Si O O O Si O Si Si O O O O O O O Si O Si Si O O O Si O O Si O Si O Si O O O O Si O O Si O Si O O O O Si O O Si O O Si Si O O Si Si O Si Si O O O Hf O Hf O Hf Hf Hf Hf Hf O O O O O Hf O O O O O O O Hf O Hf O Hf O Hf O O Hf O Hf O Hf O O O Hf O O O O Hf O O O O O Hf O Hf Hf O O O Hf O Hf O O O O Hf O Hf O O O O O Al O O O Al O Al Al O O Ga Ga O O O Al O Al O", "tags": "01110110011110011111010011011001010100000110011000001100011110110000110111122212122222121112121122212221112212111122212212121121121111112222212111111111111111111111", "positions_angstrom": [[8.967, 6.445, 8.52], [10.01, 10.245, 13.022], [2.256, 2.773, 11.953], [5.129, 6.72, 10.121], [9.405, 0.626, 8.406], [6.795, 5.03, 11.241], [9.367, 5.047, 10.689], [9.169, 3.607, 6.651], [5.308, 5.463, 5.692], [3.563, 3.704, 15.768], [-0.025, 7.002, 16.483], [6.225, 7.102, 14.205], [3.108, 7.824, 12.326], [7.286, 8.563, 8.283], [1.901, 3.538, 7.933], [0.649, 0.414, 12.124], [8.185, 0.232, 10.808], [2.047, 4.378, 9.319], [9.454, 10.421, 9.837], [2.817, 9.392, 9.99], [4.008, 9.13, 7.772], [3.636, 4.72, 9.47], [6.119, 5.39, 8.124], [0.86, 5.498, 9.193], [4.583, 10.051, 11.701], [6.928, 8.512, 17.045], [3.455, 10.267, 8.768], [8.326, 2.788, 11.095], [3.168, 9.26, 11.566], [6.698, 5.622, 6.573], [3.082, 10.198, 5.61], [0.296, 0.428, 10.56], [2.336, 0.606, 7.944], [6.095, 9.5, 16.132], [7.866, 4.524, 6.226], [0.998, 1.93, 12.548], [9.377, 0.523, 6.779], [7.292, 7.122, 6.217], [1.704, 3.716, 6.33], [3.676, 7.601, 5.477], [1.979, 0.696, 6.349], [1.983, 10.028, 12.373], [6.205, 7.259, 12.598], [3.804, 6.419, 7.657], [4.608, 0.813, 9.29], [3.587, 2.645, 14.509], [6.044, 1.713, 11.288], [8.884, 2.026, 6.326], [8.414, 7.812, 9.194], [9.402, 3.874, 8.236], [4.685, 5.792, 8.848], [0.396, 0.261, 6.201], [1.708, 3.67, 10.742], [2.896, 3.478, 13.275], [2.661, 4.949, 5.767], [9.754, 5.168, 9.141], [0.123, 4.007, 5.968], [8.512, 4.414, 13.129], [7.594, 1.48, 11.675], [2.78, 1.339, 14.968], [7.658, 7.44, 10.56], [7.172, 8.71, 6.649], [8.234, 4.324, 11.572], [3.394, 1.822, 11.342], [8.358, 9.813, 6.28], [4.127, 9.036, 6.156], [3.829, 6.07, 6.074], [2.122, 2.226, 5.773], [6.41, 6.608, 11.135], [4.698, 0.989, 10.917], [5.762, 9.239, 5.983], [9.6, 8.826, 9.573], [6.924, 2.029, 19.304], [-0.3, 3.137, 17.013], [1.462, 7.927, 18.516], [3.508, 9.806, 21.79], [0.007, 5.925, 23.27], [1.755, 1.97, 22.893], [5.295, 6.041, 19.241], [7.004, 4.562, 21.8], [6.867, 3.427, 17.725], [1.757, 7.222, 22.898], [8.746, 5.973, 21.318], [7.008, 8.37, 23.324], [8.744, 0.722, 21.306], [0.006, 8.368, 23.32], [3.41, 1.976, 19.314], [0.006, 4.559, 21.795], [6.953, 9.976, 19.638], [9.177, 7.758, 18.728], [5.167, 2.276, 17.554], [5.259, 8.692, 21.509], [1.352, 9.191, 14.893], [1.755, 5.972, 21.314], [9.938, 4.551, 15.412], [-0.104, 8.656, 17.412], [7.004, 3.117, 23.322], [7.006, 9.808, 21.79], [8.753, 3.446, 21.506], [8.681, 5.873, 19.202], [8.755, 8.692, 21.506], [0.005, 9.807, 21.791], [7.0, 0.675, 23.264], [0.083, 5.206, 19.607], [3.597, 5.812, 15.78], [0.041, 10.234, 19.7], [8.752, 1.972, 22.892], [5.254, 3.446, 21.508], [3.244, 8.829, 17.947], [5.257, 5.974, 21.316], [3.571, 10.016, 19.607], [3.761, 7.295, 19.205], [1.521, 1.084, 19.141], [5.853, 8.633, 14.779], [3.508, 0.672, 23.263], [1.758, 3.443, 21.503], [0.006, 3.116, 23.315], [8.718, 1.013, 19.264], [5.253, 0.723, 21.304], [3.506, 8.367, 23.32], [6.95, 4.664, 19.617], [1.756, 8.693, 21.506], [5.225, 4.911, 17.551], [5.258, 7.221, 22.902], [3.523, 4.712, 19.666], [3.47, 3.454, 17.87], [5.254, 1.968, 22.893], [8.695, 4.509, 17.73], [1.644, 10.267, 17.427], [-0.002, 0.675, 23.262], [5.172, 0.856, 19.068], [-0.2, 2.252, 19.081], [1.906, 6.107, 19.185], [8.456, 2.006, 17.295], [3.711, 7.637, 16.496], [1.633, 2.596, 17.545], [7.003, 5.926, 23.28], [8.755, 7.223, 22.902], [3.503, 3.115, 23.322], [3.506, 4.559, 21.797], [1.753, 0.72, 21.31], [2.331, 5.224, 17.468], [3.506, 5.925, 23.272], [6.904, 7.173, 19.3], [-0.182, 1.375, 15.889], [8.171, 4.731, 14.756], [8.794, 10.094, 17.854], [5.016, 6.08, 14.536], [4.914, 10.052, 17.236], [0.232, 6.117, 15.036], [1.997, 6.162, 14.653], [10.148, 9.0, 14.176], [8.728, 0.457, 16.243], [7.208, 3.409, 15.54], [0.011, 7.343, 13.696], [1.931, 7.776, 13.671], [1.432, 0.434, 15.602], [7.554, 6.388, 14.829], [5.061, 2.183, 14.162], [7.677, 1.415, 13.284], [7.606, 8.667, 18.605], [9.36, 9.41, 15.643], [6.674, 1.927, 14.588], [6.949, 0.424, 15.723]]}, "run_times": ["melt and quench of 2 cells with the learned potential PET-MAD, 64 runs (164 atoms): 2,020 to 6,448 s each on 4 vCPUs (AMD EPYC, Intel Xeon).", "r²SCAN relaxation, 128 runs (164 atoms): 102 to 666 s each on 16 vCPUs (AMD EPYC, Intel Xeon).", "HSE06 single point, 4 runs (164 atoms): 408 to 1,128 s each on 16 vCPUs (AMD EPYC, Intel Xeon)."]}